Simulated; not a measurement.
{"formula": "Rb2SnBr6", "space_group": "Fm-3m", "property": "quasiparticle band gap", "method": {"name": "G₀W₀ from r²SCAN, without phonons or spin–orbit coupling, but for the values that name the coupling", "program": "dft", "known_error": "In our tests on 16 semiconductors with heavy atoms, none an oxide, G₀W₀ from r²SCAN missed the measured band gap by 0.2 eV on average without spin–orbit coupling, and by 0.13 with it."}, "notes": ["For the gap with spin–orbit coupling, each band edge is moved as the coupling moves it in r²SCAN.", "Excitons absorb light below this gap: in our calculations on halides by 0.1 eV in a network with a narrow gap, as in PbI₂, and by 0.5 to 2.3 eV where the gap is wide or the complexes are separate, as in NaCl, LiF and Cs₂TiBr₆.", "The DFT code gives the quasiparticle levels, and our own scripts extrapolate them in plane waves and k-points and interpolate them onto a denser mesh of k-points.", "Coordinates of k are in the reciprocal axes of the conventional cell."], "caution": "Some of these results are doubtful; see the notes after them.", "values": {"band_gap_eV": 3.51, "gap_type": "direct, or nearly so", "valence_top_at": "Γ", "conduction_bottom_at": "Γ", "least_direct_gap_eV": 3.51, "numerical_error_eV": 0.08, "quasiparticle_weight_at_valence_top": 0.78, "quasiparticle_weight_at_conduction_bottom": 0.81, "gap_between_the_same_states_in_r²SCAN_eV": 1.58, "gap_between_the_same_states_with_bare_exchange_eV": 8.4, "band_gap_with_spin_orbit_eV": 3.42, "least_direct_gap_with_spin_orbit_eV": 3.42}, "structure": {"cell": {"a": 10.588}, "sites": [["Rb", "8c", 0.25, 0.25, 0.25], ["Sn", "4a", 0, 0, 0], ["Br", "24e", 0.2468, 0, 0]], "relaxed_in": "r²SCAN+rVV10", "starting_structure": "a calculated one from the Materials Project"}, "ground_state": {"method": "r²SCAN+rVV10", "program": "dft", "energy_above_hull_meV_per_atom": 0, "band_gap_eV": 1.55, "band_gap_with_spin_orbit_eV": 1.46, "magnetic_order": "none"}, "notes_on_the_results": {"notes": ["G₀W₀ starts from r²SCAN without rVV10, whose gap on this structure is 1.58 eV.", "Other k-points, in another valley or along a flat band, lie so near an edge in energy that whether the gap is direct is too close to tell. Taken at face value, the valence band is about as high at a point near k = (0.67, 0, 0) as at Γ.", "On 16 k-points, with the screening and the empty bands cut off at 100 eV, G₀W₀'s gap is an unconverged 3.33 eV. Extrapolating the mesh, from 8 and 16 points, changes that by +0.07 eV. Extrapolating the basis, by runs with harder PAW files and cutoffs of up to 260 eV on a coarser mesh, and by a remainder that is fitted to higher cutoffs in small cells, changes it by +0.11 eV. The numerical error is about ±0.08 eV, mostly from the k-mesh.", "G₀W₀ more than doubles r²SCAN's gap, so it depends more than usual on that start. In our tests on 14 such crystals, a start from HSE06 gave 0.1 to 1.3 eV more, with a median of 0.45."]}, "run_times": {"this_property": ["G₀W₀@r²SCAN quasiparticle energies with their ground state, 5 runs (9 atoms): from 8 s (4 k-points, 711 bands, 100 eV screening cutoff) to 38 s (4 k-points, 1,499 bands, 165 eV screening cutoff) on 4 vCPUs (AMD EPYC), summing to 82 s.", "G₀W₀@r²SCAN quasiparticle energies with their ground state (9 atoms, 4 k-points, 2,896 bands, 260 eV screening cutoff): 2.2 min on 16 vCPUs (Intel Xeon).", "r²SCAN+rVV10 single point with band energies (9 atoms, 3×3×3 k-mesh, bands at 1 k-point): 4 s on 4 vCPUs (AMD EPYC).", "r²SCAN single point, 2 runs (9 atoms): 6 s (3×3×3 k-mesh) and 6 s (5×5×5 k-mesh) on 4 vCPUs (AMD EPYC).", "r²SCAN single point with band energies, 2 runs (9 atoms, 3×3×3 k-mesh): 4 s (bands at 2 k-points) and 7 s (bands at 20 k-points) on 4 vCPUs (AMD EPYC).", "r²SCAN+SOC single point with band energies (9 atoms, 3×3×3 k-mesh, with a search for the band edges over many further k-points): 8 s on 16 vCPUs (Intel Xeon).", "Together these used 44 vCPU-minutes."]}}